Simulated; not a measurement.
{"formula": "PuRu3C", "space_group": "Pm-3m", "property": "electric field gradients and quadrupole couplings", "method": {"name": "r²SCAN", "program": "dft", "known_error": "In our tests on 74 crystals, none a known magnet or with a U, 83 quadrupole couplings lay typically 10% from the measured ones, but small ones can be far off, and in four salts with nearly degenerate d orbitals Fe's Mössbauer splittings were mostly 1.6 to 3 times too large."}, "notes": ["The gradients are for atoms at rest. Vzz is the tensor's principal value of largest size. A coupling is the size of eQVzz/h, for the isotope's tabulated quadrupole moment Q (Stone, IAEA, INDC(NDS)-0833, 2021).", "Spin–orbit coupling is left out, which can move the gradients at and beside Pu. In our tests it moved some heavy elements' by next to nothing, and Bi's in Bi₂Se₃ by over half.", "The gradients are those of the magnetic state, whose order, uneven filling of the orbitals or slight distortion can give a site a gradient or an asymmetry that the structure's symmetry forbids. Where it makes a site's atoms differ, the largest is given. An NQR line leaves out the hyperfine field of that order, which would split it.", "The remaining notes are on the crystal's structure and ground state.", "A partly filled 5f shell has several states in r²SCAN, and a calculation can end in one that is up to 0.1 eV per atom above the lowest, with another gap and another ranking of the magnetic orders. In our tests, r²SCAN's volumes for metals with moments on plutonium ran from 6% too small to 10% too large.", "The ground state's moments on plutonium are the spins alone, without the orbital moments that spin–orbit coupling brings. The real moments on plutonium, and their order, may be quite different, and in many such metals they vanish.", "DFT can miss strong correlation in the 5f bands of plutonium, so the real states at the Fermi level may be quite different.", "r²SCAN can give a metal moments that are too large, or that the real one lacks, and can choose the wrong order."], "caution": "Some of these results are doubtful; see the notes after them.", "structure": {"cell": {"a": 4.147}, "sites": [["Pu", "1a", 0, 0, 0], ["Ru", "3c", 0, 0.5, 0.5], ["C", "1b", 0.5, 0.5, 0.5]], "relaxed_in": "r²SCAN", "starting_structure": "a calculated one from the Materials Project"}, "values": {"sites": {"Pu": {"Vzz_1e21_V_per_m2": null}, "Ru": {"Vzz_1e21_V_per_m2": -5.63, "asymmetry": 0.02, "Vzz_axis": "along ⟨100⟩ (towards a neighbouring C)", "isotope": "101Ru", "quadrupole_coupling_size_MHz": 62.6, "highest_NQR_line_MHz": 18.8}, "C": {"Vzz_1e21_V_per_m2": -0.02}}}, "ground_state": {"method": "r²SCAN", "program": "dft", "energy_above_hull_meV_per_atom": 0, "magnetic_order": "antiferromagnetic", "kind_of_order_is_decided_in_this_method": false}, "notes_on_the_results": {"notes": ["In 10²¹ V/m², Vzz comes out as +0.23 (asymmetry 0.00) at Pu. That isn't given as a value, since the f shell may be partly filled, and this calculation can't be relied on for which of its orbitals are filled.", "Among the atoms of Ru, Vzz lies along 3 different directions.", "By Löwdin's projections, Ru's d orbitals hold 7.19 electrons, and dxy + dx²−y² − (dxz + dyz)/2 − dz² is +0.48, with z along the axis of Vzz. These counts move charge from anions to cations, so they compare only between sites with like neighbours, and to about 0.03 electron. A positive imbalance makes Vzz more positive, but uneven p orbitals, which aren't counted, often outweigh it.", "At C, a coarser mesh of k-points may change the gradient by up to a quarter, or by 0.04 × 10²¹ V/m² where it is small.", "At C the asymmetry comes out as 0.00. Only Vzz is given as a value, and it shows only that the gradient is near zero, since in a metal so small a one may be mostly the k-mesh's noise.", "The remaining notes are on the crystal's structure and ground state.", "The magnetic order is undecided, since the lowest states are too close to rank with confidence."]}, "run_times": {"this_property": ["r²SCAN single point with electric field gradients, 2 runs (10 atoms, spin-polarised): 60 s (1,296 k-points) and 98 s (2,816 k-points) on 16 vCPUs (AMD EPYC).", "r²SCAN single point (10 atoms, 686 k-points, spin-polarised): 46 s on 16 vCPUs (AMD EPYC).", "Together these used 54 vCPU-minutes."]}}